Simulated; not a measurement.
{"formula": "Fe3C", "space_group": "Pnma", "property": "the elastic constants, and the bulk, shear and Young's moduli, in HSE06", "method": {"name": "small strains in HSE06, starting from the crystal as relaxed in HSE06", "program": "dft", "run_in": "HSE06", "as_run": ["There are no reliable elastic constants in HSE06. By its stresses some strain costs next to nothing, or lowers the energy. That shows little in a magnet with next to no gap, since in our tests this calculation made 3 of 14 such crystals seem unstable, bcc Fe and fcc Ni among them."], "in_general": "The crystal is relaxed in HSE06, with D3 dispersion if its ground state is in HSE06+D3 or has layers, chains or molecules, and strained slightly along each independent direction, in its magnetic order. Each cell's atoms are relaxed on a coarse k-mesh, and r²SCAN's change of stress on a fine one corrects for that, except in magnetic, correlated or nearly gapless insulators. The moduli are Hill's means at 0 K. The DFT code relaxes the crystal and each strained cell's atoms, and gives the stresses. Our own scripts combine them and fit the constants."}, "caution": "Some of these results are doubtful; see the notes after them.", "values": {"bulk_modulus_in_HSE06_in_GPa": null, "shear_modulus_in_HSE06_in_GPa": null, "Young's_modulus_in_HSE06_in_GPa": null}, "structure": {"cell": {"a": 5.298, "b": 6.454, "c": 4.763}, "sites": [["Fe", "4c", 0.0402, 0.25, 0.1724], ["Fe", "8d", 0.1782, 0.0612, 0.6558], ["C", "4c", 0.3633, 0.25, 0.9464]], "relaxed_in": "HSE06", "starting_structure": "a measured one from the Crystallography Open Database"}, "notes_on_the_results": {"notes": ["There are no reliable elastic constants in HSE06. By its stresses some strain costs next to nothing, or lowers the energy. That shows little in a magnet with next to no gap, since in our tests this calculation made 3 of 14 such crystals seem unstable, bcc Fe and fcc Ni among them.", "A linear fit to the stresses all the same gives, in GPa, C₁₁ = 276, C₁₂ = 99.2, C₁₃ = 92.0, C₂₂ = 358, C₂₃ = 68.8, C₃₃ = 262, C₄₄ = −13.2, C₅₅ = 80.3, C₆₆ = 67.8 (atoms relaxed under strains of about 2%, x along a and y in the plane of a and b). By those the crystal would be mechanically unstable. These numbers may be far off, and don't count as results."]}, "run_times": {"this_calculation": ["r²SCAN relaxation in a fixed cell for the elastic constants, 7 runs (16 atoms, 1,188 k-points, spin-polarised): from 5.8 min to 22 min (both of those: 5 steps) on 16 vCPUs, summing to 87 min.", "HSE06 relaxation in a fixed cell for the elastic constants, 7 runs (16 atoms, 24 k-points, spin-polarised): from 6.1 min (6 steps) to 40 min (17 steps) on 16 vCPUs, summing to 1.7 h.", "r²SCAN single point for the elastic constants, 13 runs (16 atoms, spin-polarised): from 34 s (24 k-points) to 74 s (36 k-points) on 4 vCPUs (Intel Xeon), summing to 12 min.", "r²SCAN single point for the elastic constants, 7 runs (16 atoms, 1,188 k-points, spin-polarised): 2.4 to 4.5 min each on 16 vCPUs, summing to 24 min.", "HSE06 single point for the elastic constants, 6 runs (16 atoms, 36 k-points, spin-polarised): 2.9 to 9.9 min each on 16 vCPUs, summing to 29 min.", "Together these used 65 vCPU-hours."]}}